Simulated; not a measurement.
{"formula": "GaAlN2", "space_group": "Pmc2_1", "property": "self-trapping of a carrier as a small polaron", "of": {"carrier": "electron"}, "method": {"name": "r²SCAN supercell at one k-point, searched from several distortions in PBEsol, with the carrier's self-interaction avoided by taking its energy from an orbital of the distorted, neutral cell and its forces from a run with a twentieth of it", "program": "VASP 6.6.1, with our DFT code for the permittivities", "known_error": "In 34 cases in oxides and halides, of which only three were free holes, it agreed with measurement on whether a carrier traps itself."}, "notes": ["A starting distortion around a single atom was calculated for Ga, and for no other element.", "The remaining notes are on the crystal's structure and ground state.", "The gap in r²SCAN is typically 20 to 30% too narrow, by our tests."], "values": {"trapping_energy_eV": 0.0}, "structure": {"cell": {"a": 3.145, "b": 5.438, "c": 5.093}, "sites": [["Ga", "2a", 0, 0.1683, 0], ["Al", "2b", 0.5, 0.3342, 0.4995], ["N", "2a", 0, 0.1734, 0.385], ["N", "2b", 0.5, 0.3404, 0.8712]], "relaxed_in": "r²SCAN", "starting_structure": "an ordered model of a disordered alloy, made by putting other elements into a structure from the Materials Project or the Crystallography Open Database and relaxing it with the learned potential PET-OMat"}, "ground_state": {"method": "r²SCAN", "program": "our DFT code", "energy_above_hull_meV_per_atom": 3, "magnetic_order": "none"}, "notes_on_the_results": {"notes": ["The supercell has 64 atoms, and its images lie 9.8 Å apart. In that cell, at one mean-value k-point, away from Γ, VASP relaxed two starting distortions with PBEsol, in which none bound the electron, and then the likeliest of them with r²SCAN. In r²SCAN, at that k-point, the undistorted cell's lowest empty orbital is 68% on N and 27% on Ga, counting only what lies within spheres about the atoms, which would miss much of it if it is s-like.", "No self-trapped electron was found. From the likeliest starting structure it spread too far to count as localised in both functionals, even when the forces that it exerts on the atoms were artificially increased. So the trapping energy is given as 0. A large polaron, wider than the cell, isn't ruled out."]}, "run_times": {"this_property": ["Our DFT code, r²SCAN single point (8 atoms, 108 k-points): 5 s on 4 vCPUs (AMD EPYC).", "Our DFT code, r²SCAN DFPT Γ-point phonons, permittivity and Born charges with their ground state (8 atoms, 108 k-points, further k-points of its own for the field's response): 10 s on 16 vCPUs (AMD EPYC).", "pydefect, finite-size charge corrections: 3 s on 4 vCPUs (AMD EPYC)."]}}